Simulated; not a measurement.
{"material": "amorphous Hf₆₅Pb₂₅Si₁₀ oxide", "nominal_atomic_percent": {"Hf": 23.64, "O": 63.64, "Pb": 9.09, "Si": 3.64}, "how_its_cells_were_made": "The learned potential PET-MAD-S 1.6 cooled 6 melts of about 100 atoms (starting temperature 4200 to 4500 K) at 92 to 99 K/ps, with its pressure corrected to DFT's, to 45% of their starting temperature, and then to 300 K in a few ps. VASP, in r²SCAN+rVV10 without spin, then relaxed each glass's atoms and volume at 0 K. Springs kept the hot anions from pairing. So fast a quench leaves more disorder than a real glass has, and the composition may really crystallise or unmix.", "cells": 6, "density": {"method": "The volume that VASP's r²SCAN+rVV10 gave after the learned potential's quench.", "known_error": "It was 4% from the measured density (root mean square) in 45 oxide glasses and dense films.", "g_per_cm3": 8.46}, "thermal_conductivity": {"method": "Calculated by the harmonic theory of Allen and Feldman, in r²SCAN+rVV10 without spin, by our plane-wave PAW DFT code. That relaxed each cell's atoms again at its volume, to 0.003 eV/Å, and found its force constants by perturbation theory, at 500 eV and Γ. They were interpolated to 4×4×4 wavevectors, with the long-ranged forces of the Born charges. A mode's diffusivity sums its couplings to the others by the heat flux, and we gave that sum's delta function a Gaussian's standard deviation of 1 to 1.1 meV, which is four spacings of the lower half of the modes. The modes have Bose–Einstein statistics, and the structure is frozen at every temperature. Anharmonicity, the long free paths of sound waves, any electrons' heat and a film's interfaces are left out.", "known_error": "It usually reads low, and it failed its check on films. For about 55 bulk oxide glasses at room temperature, it gave a median 0.8 of the measured value, and 0.65 to 1.1 for eight in ten. About a quarter of those were measured as diffusivities, which we multiplied by our own heat capacities. For 19 oxide and nitride films the median was 0.8 too, but that range was 0.5 to 1.6, and it predicted the changes between one laboratory's films no better than assuming none. In–Zn and In–Ga–Zn oxides read 0.45 to 0.75, and no oxide of Hf or Zr could be checked. Other temperatures are nearly unchecked, and the cold values can be much lower still, as Si₃N₄'s was at 100 K.", "numerical_tests": "In tests on three to fourteen oxide cells each, other k-points, a higher cutoff or HSE06 moved the value at 300 K by under 2%. Twice the atoms moved Al₂O₃'s by 2%, and SiO₂'s by −1 ± 8%. VASP's force constants, with our own sum, agreed within 3% in two cells.", "cautions": ["Some of these results are doubtful; see the notes after them."], "at_300_k_w_per_m_k": 0.602, "its_standard_error_over_the_cells": 0.01, "by_cell_at_300_k_w_per_m_k": {"1": 0.622, "2": 0.641, "3": 0.637, "4": 0.592, "5": 0.559, "6": 0.563}, "thermal_diffusivity_at_300_k_mm2_per_s": 0.269, "by_temperature_w_per_m_k": {"100 K": 0.306, "150 K": 0.415, "200 K": 0.499, "250 K": 0.559, "300 K": 0.602, "400 K": 0.656, "500 K": 0.686, "600 K": 0.704}, "notes_on_the_results": {"cautions": ["In cell 2, some interpolated modes away from Γ are imaginary, and are left out."]}}, "minimum_thermal_conductivity": {"method": "Cahill and Pohl's formula, for comparison, with the speeds of sound from Voigt's averages of VASP's r²SCAN+rVV10 elastic constants. For those a learned potential proposed how the ions follow a strain.", "known_error": "For about 75 oxides and nitrides, the value at 300 K was a median 1.0 times the measured one, and 0.7 to 1.6 for eight in ten. Such cells' Young's moduli average about a fifth under the measured ones, so the speeds are probably a tenth low.", "longitudinal_and_transverse_speeds_km_per_s": [3.95, 2.13], "at_300_k_w_per_m_k": 0.73, "at_high_temperature_w_per_m_k": 0.78}, "thermodynamics": {"method": "Our harmonic sums over the same r²SCAN+rVV10 modes of our DFT code, at constant volume.", "known_error": "They weren't checked against measurements. They leave out anharmonicity, expansion, the glass transition and the configurational entropy.", "heat_capacity_j_per_g_k": {"100 K": 0.124, "150 K": 0.175, "200 K": 0.214, "250 K": 0.243, "300 K": 0.265, "400 K": 0.293, "500 K": 0.309, "600 K": 0.319}, "vibrational_entropy_at_300_k_j_per_k_and_mole_of_atoms": 22.6, "zero_point_energy_mev_per_atom": 65.7}, "vibrations": {"method": "Our sums over the same harmonic r²SCAN+rVV10 modes and Allen–Feldman diffusivities of our DFT code, with the cells pooled. A participation ratio is 1 where all atoms share a mode's energy equally.", "known_error": "They weren't checked against measurements. In four cells of various glasses, VASP's wavenumbers agreed within about 5 cm⁻¹ (root mean square). So small a cell describes the lowest band poorly, and overstates a localised mode's participation ratio.", "columns": ["per cent of the modes", "their mean diffusivity in mm²/s", "per cent of the conductivity at 300 K", "their mean participation ratio at Γ", "per cent of the infrared intensity at Γ, by the Born charges of every cell"], "by_wavenumber_per_cm": {"0 to 100": [15.5, 0.34, 25.4, 0.18, 1.4], "100 to 200": [18.4, 0.266, 22.8, 0.29, 4.6], "200 to 300": [14.2, 0.227, 13.9, 0.32, 15.8], "300 to 400": [12.4, 0.266, 12.8, 0.31, 24.9], "400 to 500": [12.7, 0.272, 11.6, 0.28, 21.2], "500 to 600": [11.2, 0.269, 8.5, 0.27, 12.9], "600 to 700": [6.4, 0.254, 3.8, 0.23, 4.9], "700 to 800": [3.9, 0.126, 0.9, 0.13, 3.2], "800 to 900": [2.4, 0.066, 0.2, 0.05, 3.9], "900 to 1000": [2.0, 0.067, 0.1, 0.05, 4.6], "1000 to 1100": [0.9, 0.071, 0.1, 0.03, 2.4], "1100 to 1200": [0.1, 0.022, 0.0, 0.01, 0.2]}}, "dielectric_response": {"method": "Perturbation theory in r²SCAN+rVV10 by our DFT code, on a shifted 2×2×2 mesh, with the ions' part from the harmonic modes at Γ. One soft mode can dominate that part in a cell, so these are medians over every cell.", "known_error": "These weren't themselves checked against measurements. In 356 oxide cells both constants were a median 2% above those of a method in VASP, whose static constant erred by about 25% against measured oxides. That one was 1.6 to 1.8 times too high for five of nine films with much La or Zr, and only 0.4 to 0.6 of the four highest measured constants, those of Nb₂O₅, SrTa₂O₆, LaLuO₃ and a bismuth borate.", "electronic_dielectric_constant": 4.27, "static_dielectric_constant": 18.4, "mean_born_charges_e": {"Hf": 4.92, "O": -2.45, "Pb": 3.02, "Si": 3.55}}, "run_times": ["r²SCAN+rVV10 relaxation, perturbation theory with a field and Allen–Feldman sums in our DFT code, 6 runs (99 to 102 atoms): 775 to 1,018 s each on 16 vCPUs (AMD EPYC)."]}